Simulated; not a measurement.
{"formula": "Ba3Hf2ZrO9", "space_group": "P-3m1", "property": "dielectric response", "method": {"name": "r²SCAN perturbation theory, at 0 K", "program": "dft", "known_error": "In our tests against measurements, in r²SCAN, electronic permittivities under 5, in transition metals' compounds, were typically 10% off (4 crystals), and static ones over 40 were from 6 to 130% too high, the largest worst (8, mostly measured at room temperature)."}, "notes": ["The indices and the reflectance, at normal incidence, hold well below the gap and above the vibrations, and the polarisability is by Clausius and Mossotti's relation.", "Tensors have x along a and y in the plane of a and b, and a Born tensor is that of the atom at its site's listed position, with a row for each direction of the field. An element's sites are numbered in the structure's order.", "The listed frequencies are harmonic, at Γ and transverse, with each degenerate set given once. Stability away from Γ wasn't calculated.", "The values leave out spin–orbit coupling.", "The remaining notes are on the crystal's structure and ground state.", "The gap in r²SCAN is typically 20 to 30% too narrow, by our tests."], "values": {"static_permittivity": 42.1, "electronic_permittivity": 4.39, "ionic_permittivity": 37.7, "refractive_index": 2.09, "principal_refractive_indices": [2.094, 2.094, 2.094], "birefringence": 0.0, "reflectance_below_the_gap": 0.125, "electronic_polarisability_Å3_per_formula_unit": 27.9, "static_permittivity_tensor": [[42.1, 0, 0], [0, 42.1, 0], [0, 0, 42.1]], "electronic_permittivity_tensor": [[4.39, 0, 0], [0, 4.39, 0], [0, 0, 4.39]], "born_charges_e": [{"site": "Ba1", "mean": 2.73, "tensor": [[2.72, 0, 0], [0, 2.72, 0], [0, 0, 2.75]]}, {"site": "Ba2", "mean": 2.72, "tensor": [[2.73, 0, 0], [0, 2.73, 0], [0, 0, 2.71]]}, {"site": "Hf", "mean": 5.82, "tensor": [[5.82, 0, 0], [0, 5.82, 0], [0, 0, 5.83]]}, {"site": "Zr", "mean": 5.89, "tensor": [[5.9, 0, 0], [0, 5.9, 0], [0, 0, 5.87]]}, {"site": "O1", "mean": -2.85, "tensor": [[-2.0, 0, 0], [0, -3.68, -1.18], [0, -1.21, -2.86]]}, {"site": "O2", "mean": -2.86, "tensor": [[-3.3, 0.75, -1.07], [0.75, -2.43, 0.62], [-1.05, 0.61, -2.86]]}], "infrared_active_frequencies_cm-1": [91, 95, 109, 109, 134, 191, 192, 213, 256, 263, 358, 400, 511, 511, 556, 791], "permittivity_that_each_adds": [0.08, 0.2, 9.56, 4.88, 0.36, 6.75, 13.4, 0.0, 0.3, 0.46, 0.0, 0.0, 1.12, 0.57, 0.01, 0.0], "other_optical_frequencies_cm-1": [89, 95, 123, 124, 130, 204, 213, 215, 351, 393, 540, 782], "highest_polar_longitudinal_frequency_cm-1": 791}, "structure": {"cell": {"a": 5.92, "c": 7.251}, "sites": [["Ba", "1a", 0, 0, 0], ["Ba", "2d", "1/3", "2/3", 0.3336], ["Hf", "2d", "1/3", "2/3", 0.8344], ["Zr", "1b", 0, 0, 0.5], ["O", "3e", 0.5, 0, 0], ["O", "6i", 0.1674, 0.8326, 0.6676]], "relaxed_in": "r²SCAN", "starting_structure": "a calculated one from the Alexandria database"}, "ground_state": {"method": "r²SCAN", "program": "dft", "energy_above_hull_meV_per_atom": 0, "magnetic_order": "none"}, "notes_on_the_results": {"notes": ["Of the 37.7 that the ions add to the mean permittivity, 13.4 comes from the vibration at 192 cm⁻¹ (kinetic energy 64% O and 31% Hf), 9.56 from that at 109 cm⁻¹ (57% Ba, 23% O and 17% Hf) and 6.75 from that at 191 cm⁻¹ (62% O and 34% Hf). The lowest vibration that adds 0.1 or more is at 95 cm⁻¹ (95% Ba), and adds 0.20. The polar vibrations' mean frequency, weighted by what each adds and taken over inverse squares, is 143 cm⁻¹.", "The lowest optical vibration's kinetic energy is 89% Ba and 11% Hf, and the highest one's 98% O.", "The structure's symmetry forbids piezoelectricity."]}, "run_times": {"this_property": ["r²SCAN DFPT Γ-point phonons, permittivity and Born charges with their ground state (15 atoms, 4×4×4 k-mesh, further k-points of its own for the field's response): 43 s on 16 vCPUs (AMD EPYC)."]}}